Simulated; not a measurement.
{"formula": "Ga2O3", "space_group": "Pna2_1", "property": "large polarons", "method": {"name": "r²SCAN, by Fröhlich's model and Feynman's solution of it, from the band masses, the Born charges and the vibrations at Γ", "program": "dft", "known_error": "In our tests on six simple semiconductors and halides, the electrons' coupling lay within 20% of the value that follows from measurements in five (listed by Devreese, arXiv:cond-mat/0004497) and was half of it in CuCl (whose measured phonon we took from memory), and holes, edges of d or f bands and compounds of Pb, Bi or Po weren't tested."}, "notes": ["Masses are in electron masses, at the polar phonons' energy from each band edge, and α is the Fröhlich coupling. The model leaves out short-range forces, which can trap a carrier whatever its α.", "The remaining notes are on the crystal's structure and ground state.", "The gap in r²SCAN is typically 20 to 30% too narrow, by our tests."], "caution": "The crystal's structure or ground state is in some doubt; see the notes after the results.", "values": {"electron_frohlich_coupling": 1.56, "electron_polaron_binding_meV": 100, "electron_polaron_mass_m_e": 0.35, "hole_frohlich_coupling": null, "hole_polaron_binding_meV": null, "hole_polaron_mass_m_e": null, "mean_longitudinal_polar_phonon_meV": 63}, "structure": {"cell": {"a": 5.043, "b": 8.671, "c": 9.285}, "sites": [["Ga", "4a", 0.1788, 0.0319, 0], ["Ga", "4a", 0.1785, 0.3483, 0.2023], ["Ga", "4a", 0.1875, 0.6617, 0.013], ["Ga", "4a", 0.1922, 0.3493, 0.7907], ["O", "4a", 0.021, 0.1675, 0.1422], ["O", "4a", 0.0221, 0.4881, 0.637], ["O", "4a", 0.0272, 0.8247, 0.1306], ["O", "4a", 0.1509, 0.0019, 0.4075], ["O", "4a", 0.1508, 0.6708, 0.375], ["O", "4a", 0.1536, 0.3409, 0.4018]], "relaxed_in": "r²SCAN", "starting_structure": "a calculated one from the Materials Cloud three-dimensional crystals database, as copied in the data set Massive Atomic Diversity"}, "ground_state": {"method": "r²SCAN", "program": "dft", "energy_above_hull_meV_per_atom": 16, "magnetic_order": "none"}, "notes_on_the_results": {"notes": ["ε∞ is 3.88 and ε₀ is 17.1, and 1/ε∞ − 1/ε₀, as a mean over directions, is 0.199. The longitudinal polar modes that screen most lie between 28 and 96 meV. One mean stands for them only roughly.", "Electrons, at Γ: the conductivity mass is 0.26, and α uses ⟨√m⟩² = 0.26. Summed over the polar modes, α is 1.56, and with a mean phonon of 63 meV the length √(ħ/2mω) is 15.3 Å. The polaron is bound by 99.5 meV, and its mass is 0.35.", "Holes, at Γ: their bands are flat in some direction, so they have no mass, and the model doesn't apply.", "The remaining notes are on the crystal's structure and ground state.", "The crystal lies 16 meV per atom above another structure of this formula, a measured one (COD 2004987) in space group C2/m."]}, "run_times": {"this_property": ["r²SCAN DFPT Γ-point phonons, permittivity and Born charges with their ground state (40 atoms, 24 k-points, further k-points of its own for the field's response): 4.7 min on 16 vCPUs (AMD EPYC).", "r²SCAN single point with band energies, 3 runs (40 atoms, 24 k-points): from 14 s (bands at 10 k-points) to 42 s (bands at 56 k-points) on 16 vCPUs (AMD EPYC), summing to 71 s.", "Together these used 93 vCPU-minutes."]}}